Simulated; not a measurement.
{"series": "Si(CH3)3(N(CH3)2)* → Si(CH3)2(N(CH3)2)* + CH3*, on the clean faces of conductors", "what_changes": "the face", "about": "These values are gathered from the members' own records, and the series may have further members that aren't given here. A pair of members is compared in the methods that have both. The methods disagree on it if two put it in opposite orders, each by more than any stated margin, and it's otherwise too close to tell if one is within that margin. Signs are counted likewise. A percentage is null where the mean size is within the margin. Agreement between methods doesn't show that they're right.", "quantities": [{"quantity": "the reaction's energy, in eV", "methods_and_checks": ["Plane-wave PAW DFT. rev-vdW-DF2 made the structures and vibrations, from starts that learned potentials proposed, and r²SCAN+rVV10, optB88-vdW and RPBE are single points on those structures. optB88-vdW is close kin to rev-vdW-DF2, so their agreement shows little, and RPBE has no dispersion, so it binds large fragments too weakly. A star marks what is adsorbed. Each fragment is alone in its cell on a clean face, where a film that grows is crowded and rough. Energies are electronic, with no zero-point energy unless they say so. Against 9 binding energies of H, O and small molecules on Ru, Rh and Ir, derived from measurements, the mean absolute error was 0.33 eV (29% of the mean size) in rev-vdW-DF2, 0.49 (43%) in r²SCAN+rVV10, 0.33 (29%) in optB88-vdW and 0.29 (25%) in RPBE. In rev-vdW-DF2, all of them were too strong. RPBE's error is mostly that of NH₃ and two alkanes, which it binds too weakly or not at all. In rev-vdW-DF2, 7 differences between them of over 0.2 eV (0.61 on average) were 25% off, and 100% had the right sign. So rev-vdW-DF2 missed our pass mark (0.2 eV and 25%, with differences under 50% off and 85% right in sign). Trends between faces are barely tested. No measured case had a halogen, a precursor or a large ligand, or was on Mo or a compound."], "members": [{"member": "Mo(110)", "note": "Si(CH3)3(N(CH3)2)* is taken as it lands from the gas, with no full bond from its Si to the slab. A form with one may be much lower, and may be the one in which it lands on another face.", "rev-vdW-DF2": -1.41, "r²SCAN+rVV10": -1.51, "optB88-vdW": -1.23, "RPBE": -1.1}, {"member": "W(110)", "note": "Si(CH3)3(N(CH3)2)* is taken as it lands from the gas, with no full bond from its Si to the slab. A form with one may be much lower, and may be the one in which it lands on another face.", "rev-vdW-DF2": -1.56, "r²SCAN+rVV10": -1.79, "optB88-vdW": -1.33, "RPBE": -1.27}], "agreement": {"margin": 0.05, "all methods but RPBE": {"on_each_member's_sign": {"agree": 2, "disagree": 0}, "on_each_pair's_order": {"agree": 1, "disagree": 0}}, "all methods": {"on_each_member's_sign": {"agree": 2, "disagree": 0}, "on_each_pair's_order": {"agree": 1, "disagree": 0}}, "r²SCAN+rVV10 against rev-vdW-DF2": {"on_each_member's_sign": {"agree": 2, "disagree": 0}, "on_each_pair's_order": {"agree": 1, "disagree": 0}, "mean_difference": -0.165, "mean_absolute_difference_as_percent_of_the_mean_size": 11.1, "mean_absolute_difference_in_changes_between_members_as_percent_of_their_mean_size": 86.7}, "optB88-vdW against rev-vdW-DF2": {"on_each_member's_sign": {"agree": 2, "disagree": 0}, "on_each_pair's_order": {"agree": 1, "disagree": 0}, "mean_difference": 0.205, "mean_absolute_difference_as_percent_of_the_mean_size": 13.8, "mean_absolute_difference_in_changes_between_members_as_percent_of_their_mean_size": 33.3}, "RPBE against rev-vdW-DF2": {"on_each_member's_sign": {"agree": 2, "disagree": 0}, "on_each_pair's_order": {"agree": 1, "disagree": 0}, "mean_difference": 0.3, "mean_absolute_difference_as_percent_of_the_mean_size": 20.2, "mean_absolute_difference_in_changes_between_members_as_percent_of_their_mean_size": 13.3}}}, {"quantity": "the barrier, as the rise from the reactants to the highest of them, the top and the products, in eV", "methods_and_checks": ["Plane-wave PAW DFT. rev-vdW-DF2 made the structures and vibrations, from starts that learned potentials proposed, and r²SCAN+rVV10, optB88-vdW and RPBE are single points on those structures. optB88-vdW is close kin to rev-vdW-DF2, so their agreement shows little, and RPBE has no dispersion, so it binds large fragments too weakly. A star marks what is adsorbed. Each fragment is alone in its cell on a clean face, where a film that grows is crowded and rough. Energies are electronic, with no zero-point energy unless they say so. Against 15 barriers of small molecules on Ru, Rh, Ir and NiAl, derived from measurements (three are those of functionals that match molecular beams, one of them RPBE), the mean absolute error was 0.41 eV (46% of the mean size) in rev-vdW-DF2, 0.50 (55%) in r²SCAN+rVV10, 0.35 (39%) in optB88-vdW and 0.16 (18%) in RPBE. On average rev-vdW-DF2 put the 7 from the gas 0.56 eV (77%) too low, the 5 splittings on the surface 0.29 eV (31%) too low and the 3 recombinations 0.28 eV (22%) too high. In rev-vdW-DF2, 29 differences between them of over 0.2 eV (0.87 on average) were 58% off, and 86% had the right sign. So rev-vdW-DF2 missed our pass mark (0.2 eV and 25%, with differences under 50% off and 85% right in sign). RPBE met it. Trends between faces are barely tested. No measured case had a halogen, a precursor or a large ligand, or was on Mo or a silicide."], "members": [{"member": "Mo(110)", "note": "Si(CH3)3(N(CH3)2)* is taken as it lands from the gas, with no full bond from its Si to the slab. A form with one may be much lower, and may be the one in which it lands on another face.", "rev-vdW-DF2": 0.51, "r²SCAN+rVV10": 0.48, "optB88-vdW": 0.63, "RPBE": 0.82}, {"member": "W(110)", "note": "Si(CH3)3(N(CH3)2)* is taken as it lands from the gas, with no full bond from its Si to the slab. A form with one may be much lower, and may be the one in which it lands on another face.", "rev-vdW-DF2": 0.57, "r²SCAN+rVV10": 0.5, "optB88-vdW": 0.72, "RPBE": 0.89}], "agreement": {"margin": 0.05, "all methods but RPBE": {"on_each_member's_sign": {"agree": 2, "disagree": 0}, "on_each_pair's_order": {"agree": 0, "disagree": 0, "too_close_to_tell": 1}}, "all methods": {"on_each_member's_sign": {"agree": 2, "disagree": 0}, "on_each_pair's_order": {"agree": 0, "disagree": 0, "too_close_to_tell": 1}}, "r²SCAN+rVV10 against rev-vdW-DF2": {"on_each_member's_sign": {"agree": 2, "disagree": 0}, "on_each_pair's_order": {"agree": 0, "disagree": 0, "too_close_to_tell": 1}, "mean_difference": -0.05, "mean_absolute_difference_as_percent_of_the_mean_size": 9.3, "mean_absolute_difference_in_changes_between_members_as_percent_of_their_mean_size": 66.7}, "optB88-vdW against rev-vdW-DF2": {"on_each_member's_sign": {"agree": 2, "disagree": 0}, "on_each_pair's_order": {"agree": 1, "disagree": 0}, "mean_difference": 0.135, "mean_absolute_difference_as_percent_of_the_mean_size": 25.0, "mean_absolute_difference_in_changes_between_members_as_percent_of_their_mean_size": 50.0}, "RPBE against rev-vdW-DF2": {"on_each_member's_sign": {"agree": 2, "disagree": 0}, "on_each_pair's_order": {"agree": 1, "disagree": 0}, "mean_difference": 0.315, "mean_absolute_difference_as_percent_of_the_mean_size": 58.3, "mean_absolute_difference_in_changes_between_members_as_percent_of_their_mean_size": 16.7}}}]}